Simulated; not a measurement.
{"formula": "PbCoOsO6", "space_group": "P312", "property": "refractive index and optical absorption", "method": {"name": "r²SCAN+U by independent particles, moved to HSE06's gap, without excitons, local fields, phonons or spin–orbit coupling", "program": "dft", "known_error": "In our test on PbTe, whose gap spin–orbit coupling nearly closes, this method falsely made it a solar cell of 28% efficiency."}, "notes": ["Spin–orbit coupling, which is left out, may change the gap and this spectrum.", "The onsets share the error of HSE06's gap. In our one test on a magnet of a 4d or 5d metal HSE06's gap was about 2 eV wider than the measured one, and in 44 magnetic insulators of 3d metals it missed by 0.7 eV on average.", "The remaining notes are on the crystal's structure and ground state.", "The ground state's two gaps alone don't show whether spin–orbit coupling has inverted the bands.", "With spin–orbit coupling a gap in r²SCAN+U is usually too narrow, unless the bands are inverted, so it needn't be nearer the real one than the gap without.", "The magnetic orders were compared without spin–orbit coupling, which is strong on Os, and can change which is lowest.", "r²SCAN+U can choose the wrong magnetic order, or give one to a crystal that really has none."], "caution": "Some of these results are doubtful; see the notes after them.", "structure": {"cell": {"a": 5.066, "c": 5.149}, "sites": [["Pb", "1a", 0, 0, 0], ["Co", "1d", "1/3", "2/3", 0.5], ["Os", "1f", "2/3", "1/3", 0.5], ["O", "6l", 0.0003, 0.3871, 0.7032]], "relaxed_in": "r²SCAN+U (U = 2.3 eV on Co)", "starting_structure": "a calculated one from the Alexandria database"}, "values": {"refractive_index_at_long_wavelengths": 3.39, "electronic_permittivity": 11.5, "refractive_index_at_589_nm": 4.19, "refractive_index_at_589_nm_by_polarisation": {"across c": 4.21, "along c": 4.15}, "birefringence_at_long_wavelengths": 0.023, "birefringence_at_589_nm": 0.057, "abbe_number": null, "onset_of_direct_absorption_at_1_per_μm_eV": 0.91, "onset_above_band_gap_eV": 0.23, "onset_of_direct_absorption_at_10_per_μm_eV": 1.15, "direct_absorption_at_589_nm_per_μm": 29, "efficiency_of_an_ideal_solar_cell_0.5_μm_thick_by_direct_absorption_percent": 19.2}, "ground_state": {"method": "r²SCAN+U", "program": "dft", "energy_above_hull_meV_per_atom": 31, "magnetic_order": "antiferromagnetic"}, "notes_on_the_results": {"notes": ["Spin–orbit coupling takes much of r²SCAN+U's gap, so this spectrum, which lacks it, may be far from the real one.", "Every transition is moved up by 0.50 eV, which makes the least direct gap 0.88 eV, as in HSE06. The band gap in HSE06 is 0.68 eV, and without phonons nothing is absorbed between the two.", "The transition across r²SCAN+U's least direct gap is forbidden or nearly so: its Kane energy 2|p|²/m is under 0.01 eV. The first transition at that point whose mean Kane energy is 1 eV or more lies 1.26 eV higher.", "Some polarisation reaches 1 per μm at 0.90 eV, and at 0.99 eV all of them do, a spread of 0.08 eV. By axis, it is first reached at 0.90 eV across c and 0.99 eV along c.", "Up to 8 eV, the mean ε₂, smoothed by 0.1 eV, has peaks of 5.6 at 1.2 eV, 17 at 2.3 eV and 5.4 at 4.4 eV.", "Light of 589 nm lies above the direct gap, so the index there is the real part of a complex one, which we haven't tested and which can change fast with the wavelength. The mean index doesn't rise from 656 nm to 486, where it is 3.81 and 3.03, so it has no Abbe number.", "Sunlight (AM1.5G) offers 61.0 mA/cm² above the band gap of 0.68 eV, of which a film 500 nm thick on a mirror, with no reflection at its front, absorbs 51.5 by direct transitions. With only the radiative loss of a perfect absorber with that gap, a film's efficiency would be 19.2%. That is as uncertain as the absorption near the edge.", "The shift exceeds the gap that it corrects, so the strength of the absorption near the edge is uncertain. Where that absorption is strong, the index is uncertain too, even at long wavelengths. In a magnet one shift for all transitions is crude, and those within an ion's own shell, which colour many such crystals, are missing. With Pb, spin–orbit coupling could lower the edge by anything from almost nothing to about 1.2 eV, and no value from this spectrum is corrected for that. If p, d or f levels of Pb and Os form a band edge, spin–orbit coupling mixes them, which can brighten a weak or forbidden transition, though not one that parity forbids, and can shrink the spread between polarisations.", "HSE06 can hold up moments and open a false gap in a compound of a 4d or 5d metal that is really a metal, as many ruthenates and molybdates are.", "If this gap lies between the filled and the empty d levels of Co, HSE06 may overstate it, since in pyrite it sets such levels over 1 eV farther apart than GW does (Zhang and Jiang, 2021, Front. Chem. 9, 747972). The onsets would then be too high, and the index too low.", "The remaining notes are on the crystal's structure and ground state.", "The crystal has moments on Os, which has no U, and in our tests on such compounds so narrow a gap in r²SCAN+U was typically a seventh of HSE06's."]}, "run_times": {"this_property": ["HSE06 single point with band energies, 3 runs (18 atoms, 32 k-points, spin-polarised): from 99 s (bands at 4 k-points) to 2.6 min (bands at 3 k-points) on 16 vCPUs (Intel Xeon), summing to 6.3 min.", "PBEsol+U single point, 6 runs (18 atoms, 12 k-points, spin-polarised): 6 to 11 s each on 4 vCPUs (Intel Xeon), summing to 56 s.", "PBEsol+U search for the lowest filling of the orbitals (18 atoms, 12 k-points, spin-polarised, light settings): 2.3 min on 4 vCPUs (Intel Xeon).", "r²SCAN+U single point with independent-particle optics (18 atoms, 256 k-points, 154 bands, k·p interpolation between the k-points, spin-polarised): 1.9 min on 16 vCPUs (Intel Xeon).", "r²SCAN+U single point with independent-particle optics (18 atoms, 256 k-points, 1 k-point for the optics, 41 empty bands, spin-polarised): 36 s on 16 vCPUs (Intel Xeon).", "Together these used 2.6 vCPU-hours."]}}